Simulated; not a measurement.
{"formula": "Na2Cd3Si3O10", "space_group": "C2/c", "property": "Bader charges", "method": {"name": "r²SCAN, with Bader's analysis of the density", "program": "our DFT code", "known_error": "In our tests on over 100 crystals, our DFT code's and VASP's mean charges of an element differed by 0.01 e in the median, and by about 0.3 e at most, in perchlorates, where our DFT code's match a calculation with all the electrons."}, "notes": ["Sites are numbered by element in the order of the structure's list, and are given only where an element's atoms differ by 0.05 e or more.", "A Bader charge is not an oxidation state: in a salt it's usually smaller, and in an alloy it also counts how the atoms share the space.", "Our own script averages the atoms' charges, and gives any maximum of the density on a bond between two like atoms of a non-metal or metalloid to those atoms.", "The remaining notes are on the crystal's structure and ground state.", "The gap in r²SCAN is typically 20 to 30% too narrow, by our tests."], "structure": {"cell": {"a": 16.522, "b": 5.11, "c": 10.98, "beta": 93.81}, "sites": [["Na", "8f", 0.0465, 0.2385, 0.9676], ["Cd", "4c", 0.25, 0.25, 0], ["Cd", "8f", 0.1577, 0.2148, 0.7063], ["Si", "4e", 0, 0.185, 0.25], ["Si", "8f", 0.1506, 0.3091, 0.3991], ["O", "8f", 0.0461, 0.0165, 0.1518], ["O", "8f", 0.0625, 0.3923, 0.3263], ["O", "8f", 0.1475, 0.4415, 0.5332], ["O", "8f", 0.1569, 0.0061, 0.8966], ["O", "8f", 0.2206, 0.4656, 0.3293]], "relaxed_in": "r²SCAN", "starting_structure": "a measured one from the Crystallography Open Database"}, "values": {"mean_charges_e": {"Na": 0.88, "Cd": 1.37, "Si": 3.3, "O": -1.58}, "charges_of_unlike_sites_e": {"O1": -1.58, "O2": -1.7, "O3": -1.54, "O4": -1.55, "O5": -1.51}, "mean_basin_volumes_Å3": {"Na": 8.6, "Cd": 15.4, "Si": 2.8, "O": 15.9}}, "ground_state": {"method": "r²SCAN", "program": "our DFT code", "energy_above_hull_meV_per_atom": 0, "magnetic_order": "none"}, "run_times": {"this_property": ["Our DFT code, r²SCAN single point with Bader charges (36 atoms, 96 k-points): 25 s on 16 vCPUs (AMD EPYC)."]}}